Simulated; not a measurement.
{"series": "recombinative desorption, as the reaction changes (crystal: Si; face: (001)-2×1; cover of the other sites: H; site: neighbouring atoms of two dimers in one row; a guest atom: with one Sb atom just under the site)", "what_changes": "the reaction", "about": "These values are gathered from the members' own records, and the series may have further members that aren't given here. A pair of members is compared in the methods that have both. The methods disagree on it if two put it in opposite orders, each by more than any stated margin, and it's otherwise too close to tell if one is within that margin. Signs are counted likewise. A percentage is null where the mean size is within the margin. Agreement between methods doesn't show that they're right.", "quantities": [{"quantity": "the barrier from the lowest earlier minimum on the surface to the saddle, in eV", "methods_and_checks": ["Plane-wave PAW DFT on slabs in the DFT code, with no zero-point terms. A learned potential proposed the structures, r²SCAN+rVV10 converged them, and any other method is a single point on those. This sort of step missed our check against measurements. Against 6 measured barriers to the desorption of H₂ from Si, Ge and diamond, and of HCl and HBr from Ge, with zero-point terms added and the lowest of our mechanisms for each, r²SCAN+rVV10 was off by 0.33 eV on average (15% of their mean size), and too high in 4. On the same structures the error was 0.34 eV (15%) in HSE06-D3(BJ), 0.43 eV (19%) in rev-vdW-DF2, 0.49 eV (21%) in RPBE. Of 8 differences over 0.3 eV between those cases, r²SCAN+rVV10 had the right sign in 8, and was off by 0.63 eV (39%) on average. Most of the references rest on desorption peaks with an assumed prefactor, and are uncertain by about 15%. The largest misses, on diamond, are each for one mechanism. RPBE has no dispersion term, so can put a state that dispersion binds, as it does a large adsorbed molecule, far too high. The methods' agreement is therefore also counted without it."], "members": [{"member": "Cl* + H* → HCl(g), at neighbouring atoms of two dimers in one row (Si–Cl and Si–H)", "note": "Its own record lists a doubt.", "r²SCAN+rVV10": 1.97, "HSE06-D3(BJ)": 1.88, "rev-vdW-DF2": 1.83, "RPBE": 1.88}, {"member": "H* + H* → H₂(g), at neighbouring atoms of two dimers in one row (Si–H and Si–H)", "note": "Its own record lists a doubt.", "r²SCAN+rVV10": 1.55, "HSE06-D3(BJ)": 1.49, "rev-vdW-DF2": 1.42, "RPBE": 1.42}], "agreement": {"margin": 0.03, "all methods but RPBE": {"on_each_member's_sign": {"agree": 2, "disagree": 0}, "on_each_pair's_order": {"agree": 1, "disagree": 0}}, "all methods": {"on_each_member's_sign": {"agree": 2, "disagree": 0}, "on_each_pair's_order": {"agree": 1, "disagree": 0}}, "HSE06-D3(BJ) against r²SCAN+rVV10": {"on_each_member's_sign": {"agree": 2, "disagree": 0}, "on_each_pair's_order": {"agree": 1, "disagree": 0}, "mean_difference": -0.075, "mean_absolute_difference_as_percent_of_the_mean_size": 4.3, "mean_absolute_difference_in_changes_between_members_as_percent_of_their_mean_size": 7.1}, "rev-vdW-DF2 against r²SCAN+rVV10": {"on_each_member's_sign": {"agree": 2, "disagree": 0}, "on_each_pair's_order": {"agree": 1, "disagree": 0}, "mean_difference": -0.135, "mean_absolute_difference_as_percent_of_the_mean_size": 7.7, "mean_absolute_difference_in_changes_between_members_as_percent_of_their_mean_size": 2.4}, "RPBE against r²SCAN+rVV10": {"on_each_member's_sign": {"agree": 2, "disagree": 0}, "on_each_pair's_order": {"agree": 1, "disagree": 0}, "mean_difference": -0.11, "mean_absolute_difference_as_percent_of_the_mean_size": 6.3, "mean_absolute_difference_in_changes_between_members_as_percent_of_their_mean_size": 9.5}}}, {"quantity": "the largest rise on the whole way from the reactants to the products, any desorption included, in eV", "methods_and_checks": ["Plane-wave PAW DFT on slabs in the DFT code, with no zero-point terms. A learned potential proposed the structures, r²SCAN+rVV10 converged them, and any other method is a single point on those. This sort of step missed our check against measurements. Against 6 measured barriers to the desorption of H₂ from Si, Ge and diamond, and of HCl and HBr from Ge, with zero-point terms added and the lowest of our mechanisms for each, r²SCAN+rVV10 was off by 0.33 eV on average (15% of their mean size), and too high in 4. On the same structures the error was 0.34 eV (15%) in HSE06-D3(BJ), 0.43 eV (19%) in rev-vdW-DF2, 0.49 eV (21%) in RPBE. Of 8 differences over 0.3 eV between those cases, r²SCAN+rVV10 had the right sign in 8, and was off by 0.63 eV (39%) on average. Most of the references rest on desorption peaks with an assumed prefactor, and are uncertain by about 15%. The largest misses, on diamond, are each for one mechanism. RPBE has no dispersion term, so can put a state that dispersion binds, as it does a large adsorbed molecule, far too high. The methods' agreement is therefore also counted without it."], "members": [{"member": "Cl* + H* → HCl(g), at neighbouring atoms of two dimers in one row (Si–Cl and Si–H)", "note": "Its own record lists a doubt.", "r²SCAN+rVV10": 2.09, "HSE06-D3(BJ)": 1.94, "rev-vdW-DF2": 1.96, "RPBE": 1.88}, {"member": "H* + H* → H₂(g), at neighbouring atoms of two dimers in one row (Si–H and Si–H)", "note": "Its own record lists a doubt.", "r²SCAN+rVV10": 1.55, "HSE06-D3(BJ)": 1.49, "rev-vdW-DF2": 1.42, "RPBE": 1.42}], "agreement": {"margin": 0.03, "all methods but RPBE": {"on_each_member's_sign": {"agree": 2, "disagree": 0}, "on_each_pair's_order": {"agree": 1, "disagree": 0}}, "all methods": {"on_each_member's_sign": {"agree": 2, "disagree": 0}, "on_each_pair's_order": {"agree": 1, "disagree": 0}}, "HSE06-D3(BJ) against r²SCAN+rVV10": {"on_each_member's_sign": {"agree": 2, "disagree": 0}, "on_each_pair's_order": {"agree": 1, "disagree": 0}, "mean_difference": -0.105, "mean_absolute_difference_as_percent_of_the_mean_size": 5.8, "mean_absolute_difference_in_changes_between_members_as_percent_of_their_mean_size": 16.7}, "rev-vdW-DF2 against r²SCAN+rVV10": {"on_each_member's_sign": {"agree": 2, "disagree": 0}, "on_each_pair's_order": {"agree": 1, "disagree": 0}, "mean_difference": -0.13, "mean_absolute_difference_as_percent_of_the_mean_size": 7.1, "mean_absolute_difference_in_changes_between_members_as_percent_of_their_mean_size": 0.0}, "RPBE against r²SCAN+rVV10": {"on_each_member's_sign": {"agree": 2, "disagree": 0}, "on_each_pair's_order": {"agree": 1, "disagree": 0}, "mean_difference": -0.17, "mean_absolute_difference_as_percent_of_the_mean_size": 9.3, "mean_absolute_difference_in_changes_between_members_as_percent_of_their_mean_size": 14.8}}}, {"quantity": "the reaction energy, in eV", "methods_and_checks": ["Plane-wave PAW DFT on slabs in the DFT code, with no zero-point terms. A learned potential proposed the structures, r²SCAN+rVV10 converged them, and any other method is a single point on those. This sort of step missed our check against measurements. Against 6 measured barriers to the desorption of H₂ from Si, Ge and diamond, and of HCl and HBr from Ge, with zero-point terms added and the lowest of our mechanisms for each, r²SCAN+rVV10 was off by 0.33 eV on average (15% of their mean size), and too high in 4. On the same structures the error was 0.34 eV (15%) in HSE06-D3(BJ), 0.43 eV (19%) in rev-vdW-DF2, 0.49 eV (21%) in RPBE. Of 8 differences over 0.3 eV between those cases, r²SCAN+rVV10 had the right sign in 8, and was off by 0.63 eV (39%) on average. Most of the references rest on desorption peaks with an assumed prefactor, and are uncertain by about 15%. The largest misses, on diamond, are each for one mechanism. RPBE has no dispersion term, so can put a state that dispersion binds, as it does a large adsorbed molecule, far too high. The methods' agreement is therefore also counted without it."], "members": [{"member": "Cl* + H* → HCl(g), at neighbouring atoms of two dimers in one row (Si–Cl and Si–H)", "note": "Its own record lists a doubt.", "r²SCAN+rVV10": 2.09, "HSE06-D3(BJ)": 1.94, "rev-vdW-DF2": 1.96, "RPBE": 1.6}, {"member": "H* + H* → H₂(g), at neighbouring atoms of two dimers in one row (Si–H and Si–H)", "note": "Its own record lists a doubt.", "r²SCAN+rVV10": 1.25, "HSE06-D3(BJ)": 1.13, "rev-vdW-DF2": 1.12, "RPBE": 0.96}], "agreement": {"margin": 0.03, "all methods but RPBE": {"on_each_member's_sign": {"agree": 2, "disagree": 0}, "on_each_pair's_order": {"agree": 1, "disagree": 0}}, "all methods": {"on_each_member's_sign": {"agree": 2, "disagree": 0}, "on_each_pair's_order": {"agree": 1, "disagree": 0}}, "HSE06-D3(BJ) against r²SCAN+rVV10": {"on_each_member's_sign": {"agree": 2, "disagree": 0}, "on_each_pair's_order": {"agree": 1, "disagree": 0}, "mean_difference": -0.135, "mean_absolute_difference_as_percent_of_the_mean_size": 8.1, "mean_absolute_difference_in_changes_between_members_as_percent_of_their_mean_size": 3.6}, "rev-vdW-DF2 against r²SCAN+rVV10": {"on_each_member's_sign": {"agree": 2, "disagree": 0}, "on_each_pair's_order": {"agree": 1, "disagree": 0}, "mean_difference": -0.13, "mean_absolute_difference_as_percent_of_the_mean_size": 7.8, "mean_absolute_difference_in_changes_between_members_as_percent_of_their_mean_size": 0.0}, "RPBE against r²SCAN+rVV10": {"on_each_member's_sign": {"agree": 2, "disagree": 0}, "on_each_pair's_order": {"agree": 1, "disagree": 0}, "mean_difference": -0.39, "mean_absolute_difference_as_percent_of_the_mean_size": 23.4, "mean_absolute_difference_in_changes_between_members_as_percent_of_their_mean_size": 23.8}}}]}